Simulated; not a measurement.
{"formula": "La2CoC", "space_group": "Immm", "property": "one free layer's structure and bands, and the energy to peel it off the crystal", "method": {"name": "r²SCAN+rVV10", "program": "dft", "known_error": "Layers with moments or a Hubbard U are all but untested against measurement, and in our tests of r²SCAN+rVV10 on others its exfoliation energies lay within the wide scatter of measurements for three crystals and 35% under the one measurement for a fourth, and of gapless layers only graphene has been compared, whose work function it put 0.3 eV too low."}, "notes": ["Those differ slightly, which adds to the error of any difference between the runs, and can by itself fail a check.", "The layer's values leave out spin–orbit coupling.", "The free layer keeps the order of spins that it has within the crystal, though the crystal as a whole is antiferromagnetic, and no other was tried.", "r²SCAN can give a metal moments that the real one lacks, so the layer's may be false, and so may the bands that it has with them.", "The layer was relaxed with about 14 Å of vacuum between its images, keeping its symmetry, and wasn't tested for distortions or unstable vibrations. Its cell is converged to about 0.3% by its stress, with any steps made between relaxations in fixed cells.", "The space group and the ground state are the bulk crystal's, as are the sizes of the errors in the later notes, though their warnings about the method hold for the layer too.", "The remaining notes are on the crystal's structure and ground state.", "r²SCAN puts the magnetic metals Cr, Fe and Co too low in energy beside many of their compounds, so one that has been made can seem unstable, most of all where that element is among its competing phases.", "r²SCAN+rVV10 can give a metal moments that are too large, or that the real one lacks, and can choose the wrong order."], "caution": "Some of these results are doubtful; see the notes after them.", "values": {"exfoliation_energy_meV_per_Å2": 74.3, "exfoliation_energy_meV_per_atom": 253, "layer_band_gap_eV": 0.0, "layer_states_at_fermi_level_per_eV_per_atom": 0.64, "layer_work_function_eV": 3.09, "layer_magnetic_order": "ferromagnetic", "layer_net_moment_μB_per_formula_unit": 1.35, "layer_thickness_between_outermost_nuclei_Å": 3.5, "layer_strain_when_freed_percent": {"least": -1.2, "greatest": -0.3}, "layer_spacing_in_the_crystal_Å": 7.12, "shortest_contact_between_layers_Å": 4.43}, "structure": {"free_layer": {"layer_group_in_its_standard_setting": "pmmm", "cell": {"a": 3.609, "b": 3.72, "gamma": 90.0}, "columns": ["element", "x", "y", "height_Å", "moment_within_its_sphere_μB"], "atoms": [["La", 0.0, 0.0, -1.75, -0.06], ["La", 0.0, 0.0, 1.75, -0.06], ["Co", 0.5, 0.5, 0.0, -0.33], ["C", 0.0, 0.5, 0.0, -0.01]], "relaxed_in": "r²SCAN+rVV10"}, "bulk_crystal": {"cell": {"a": 3.621, "b": 3.766, "c": 14.248}, "sites": [["La", "4i", 0, 0, 0.3756], ["Co", "2a", 0, 0, 0], ["C", "2b", 0, 0.5, 0.5]], "relaxed_in": "r²SCAN+rVV10", "starting_structure": "a calculated one from the Alexandria database"}}, "ground_state": {"method": "r²SCAN+rVV10", "program": "dft", "energy_above_hull_meV_per_atom": 17, "magnetic_order": "antiferromagnetic"}, "notes_on_the_results": {"notes": ["The shortest contact between the crystal's layers is La–La, which may be partly a chemical bond, unlike those in the van der Waals crystals of our tests."]}, "run_times": {"this_property": ["r²SCAN+rVV10 single point, 3 runs (8 atoms, 1,125 k-points, spin-polarised): 35 s to 2.3 min each on 16 vCPUs (AMD EPYC), summing to 5.0 min.", "r²SCAN+rVV10 single point, 3 runs (4 atoms, 225 k-points, spin-polarised, cell with vacuum): 47 to 94 s each on 4 vCPUs (AMD EPYC), summing to 3.7 min.", "r²SCAN+rVV10 relaxation in a fixed cell, 10 runs (4 atoms, 225 k-points, spin-polarised, cell with vacuum): from 63 s (3 steps) to 3.3 min (5 steps) on 16 vCPUs (AMD EPYC), summing to 18 min.", "r²SCAN+rVV10 single point with band energies, 2 runs (4 atoms, 225 k-points, bands at 206 k-points, spin-polarised, cell with vacuum): 42 to 71 s each on 16 vCPUs (AMD EPYC).", "Together these used 6.8 vCPU-hours."]}}